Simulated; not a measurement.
{"series": "Ions by the loss of O from ReOₙ(NH2), in the gas", "what_changes": "the number of O ligands, n", "about": "These values are gathered from the members' own records, and the series may have further members that aren't given here. A pair of members is compared in the methods that have both. The methods disagree on it if two put it in opposite orders, each by more than any stated margin, and it's otherwise too close to tell if one is within that margin. Signs are counted likewise. A percentage is null where the mean size is within the margin. Agreement between methods doesn't show that they're right.", "quantities": [{"quantity": "the threshold at 0 K of dissociative attachment, with the electron on what is lost, in eV", "methods_and_checks": ["A threshold is the least energy that an electron has to bring for the parts at rest, with no barrier or resonance calculated, and a negative one means that the step gives out energy. Single points in PySCF, in a triple-zeta basis with diffuse functions (quadruple zeta for CCSD(T)), on ωB97X-D3(BJ) structures, with a shared spin–orbit shift and, unless the value is vertical, zero-point energy. A member may never have been made. Each ion has the lowest form that any start reached. Other isomers weren't searched for, and may lie lower. Thresholds of attachment aren't checked against measurements."], "members": [{"member": "e⁻ + ReO(NH2) → Re(NH2) + O⁻", "ωB97M-V": 5.14, "PBE0-D3(BJ)": 5.37, "r²SCAN-D4": 5.75, "B2GP-PLYP-D3(BJ)": 5.59, "CCSD(T)": 5.37}, {"member": "e⁻ + ReO2(NH2) → ReO(NH2) + O⁻", "ωB97M-V": 5.58, "PBE0-D3(BJ)": 5.73, "r²SCAN-D4": 5.98, "B2GP-PLYP-D3(BJ)": 6.08, "CCSD(T)": 5.9}, {"member": "e⁻ + ReO3(NH2) → ReO2(NH2) + O⁻", "ωB97M-V": 4.12, "PBE0-D3(BJ)": 4.47, "r²SCAN-D4": 4.78, "B2GP-PLYP-D3(BJ)": 4.65, "CCSD(T)": 4.39}], "agreement": {"margin": 0.05, "all methods": {"on_each_member's_sign": {"agree": 3, "disagree": 0}, "on_each_pair's_order": {"agree": 3, "disagree": 0}}, "PBE0-D3(BJ) against ωB97M-V": {"on_each_member's_sign": {"agree": 3, "disagree": 0}, "on_each_pair's_order": {"agree": 3, "disagree": 0}, "mean_difference": 0.243, "mean_absolute_difference_as_percent_of_the_mean_size": 4.9, "mean_absolute_difference_in_changes_between_members_as_percent_of_their_mean_size": 13.7}, "r²SCAN-D4 against ωB97M-V": {"on_each_member's_sign": {"agree": 3, "disagree": 0}, "on_each_pair's_order": {"agree": 3, "disagree": 0}, "mean_difference": 0.557, "mean_absolute_difference_as_percent_of_the_mean_size": 11.3, "mean_absolute_difference_in_changes_between_members_as_percent_of_their_mean_size": 17.8}, "B2GP-PLYP-D3(BJ) against ωB97M-V": {"on_each_member's_sign": {"agree": 3, "disagree": 0}, "on_each_pair's_order": {"agree": 3, "disagree": 0}, "mean_difference": 0.493, "mean_absolute_difference_as_percent_of_the_mean_size": 10.0, "mean_absolute_difference_in_changes_between_members_as_percent_of_their_mean_size": 5.5}, "CCSD(T) against ωB97M-V": {"on_each_member's_sign": {"agree": 3, "disagree": 0}, "on_each_pair's_order": {"agree": 3, "disagree": 0}, "mean_difference": 0.273, "mean_absolute_difference_as_percent_of_the_mean_size": 5.5, "mean_absolute_difference_in_changes_between_members_as_percent_of_their_mean_size": 6.2}}}, {"quantity": "the threshold at 0 K of dissociative ionisation, in eV", "methods_and_checks": ["A threshold is the least energy that an electron has to bring for the parts at rest, with no barrier or resonance calculated, and a negative one means that the step gives out energy. Single points in PySCF, in a triple-zeta basis with diffuse functions (quadruple zeta for CCSD(T)), on ωB97X-D3(BJ) structures, with a shared spin–orbit shift and, unless the value is vertical, zero-point energy. A member may never have been made. Each ion has the lowest form that any start reached. Other isomers weren't searched for, and may lie lower. The check that follows covers only the members that are marked as within it. On 16 measured thresholds of dissociative ionisation (of halomethanes, three hydrides and three carbonyls), ωB97M-V is off by a mean of 0.25 eV (2.1%), which passes the limit of 3% that was set beforehand, as do its trends."], "members": [{"member": "e⁻ + ReO(NH2) → Re(NH2)⁺ + O + 2 e⁻", "note": "CCSD(T) is unsure, since its triples move it by 0.82 eV for this value.", "ωB97M-V": 13.95, "PBE0-D3(BJ)": 13.71, "r²SCAN-D4": 14.14, "B2GP-PLYP-D3(BJ)": 14.16, "CCSD(T)": 13.96}, {"member": "e⁻ + ReO2(NH2) → ReO(NH2)⁺ + O + 2 e⁻", "note": "CCSD(T) is unsure, since its triples move it by 0.64 eV for this value.", "ωB97M-V": 15.13, "PBE0-D3(BJ)": 14.94, "r²SCAN-D4": 15.26, "B2GP-PLYP-D3(BJ)": 15.34, "CCSD(T)": 15.22}, {"member": "e⁻ + ReO3(NH2) → ReO2(NH2)⁺ + O + 2 e⁻", "ωB97M-V": 14.67, "PBE0-D3(BJ)": 14.72, "r²SCAN-D4": 15.01, "B2GP-PLYP-D3(BJ)": 14.87, "CCSD(T)": 14.73}], "agreement": {"margin": 0.05, "all methods": {"on_each_member's_sign": {"agree": 3, "disagree": 0}, "on_each_pair's_order": {"agree": 3, "disagree": 0}}, "PBE0-D3(BJ) against ωB97M-V": {"on_each_member's_sign": {"agree": 3, "disagree": 0}, "on_each_pair's_order": {"agree": 3, "disagree": 0}, "mean_difference": -0.127, "mean_absolute_difference_as_percent_of_the_mean_size": 1.1, "mean_absolute_difference_in_changes_between_members_as_percent_of_their_mean_size": 24.6}, "r²SCAN-D4 against ωB97M-V": {"on_each_member's_sign": {"agree": 3, "disagree": 0}, "on_each_pair's_order": {"agree": 3, "disagree": 0}, "mean_difference": 0.22, "mean_absolute_difference_as_percent_of_the_mean_size": 1.5, "mean_absolute_difference_in_changes_between_members_as_percent_of_their_mean_size": 17.8}, "B2GP-PLYP-D3(BJ) against ωB97M-V": {"on_each_member's_sign": {"agree": 3, "disagree": 0}, "on_each_pair's_order": {"agree": 3, "disagree": 0}, "mean_difference": 0.207, "mean_absolute_difference_as_percent_of_the_mean_size": 1.4, "mean_absolute_difference_in_changes_between_members_as_percent_of_their_mean_size": 0.8}, "CCSD(T) against ωB97M-V": {"on_each_member's_sign": {"agree": 3, "disagree": 0}, "on_each_pair's_order": {"agree": 3, "disagree": 0}, "mean_difference": 0.0533, "mean_absolute_difference_as_percent_of_the_mean_size": 0.4, "mean_absolute_difference_in_changes_between_members_as_percent_of_their_mean_size": 6.8}}}, {"quantity": "the threshold at 0 K of dissociative attachment, with the electron on what remains, in eV", "methods_and_checks": ["A threshold is the least energy that an electron has to bring for the parts at rest, with no barrier or resonance calculated, and a negative one means that the step gives out energy. Single points in PySCF, in a triple-zeta basis with diffuse functions (quadruple zeta for CCSD(T)), on ωB97X-D3(BJ) structures, with a shared spin–orbit shift and, unless the value is vertical, zero-point energy. A member may never have been made. Each ion has the lowest form that any start reached. Other isomers weren't searched for, and may lie lower. Thresholds of attachment aren't checked against measurements."], "members": [{"member": "e⁻ + ReO(NH2) → Re(NH2)⁻ + O", "note": "CCSD(T) is unsure, since its triples move it by 0.63 eV for this value. Re(NH2)⁻ keeps 1 imaginary mode, of up to 160i cm⁻¹, which pushing the atoms that way didn't remove.", "ωB97M-V": 5.94, "PBE0-D3(BJ)": 6.05, "r²SCAN-D4": 6.54, "B2GP-PLYP-D3(BJ)": 6.33, "CCSD(T)": 5.92}, {"member": "e⁻ + ReO2(NH2) → ReO(NH2)⁻ + O", "note": "The quartet of ReO(NH2)⁻ lies too close to its doublet to be sure of its spin.", "ωB97M-V": 5.65, "PBE0-D3(BJ)": 5.76, "r²SCAN-D4": 6.17, "B2GP-PLYP-D3(BJ)": 6.02, "CCSD(T)": 5.78}, {"member": "e⁻ + ReO3(NH2) → ReO2(NH2)⁻ + O", "note": "CCSD(T) is unsure, since its triples move it by 0.68 eV for this value.", "ωB97M-V": 3.97, "PBE0-D3(BJ)": 4.3, "r²SCAN-D4": 4.82, "B2GP-PLYP-D3(BJ)": 4.61, "CCSD(T)": 4.26}], "agreement": {"margin": 0.05, "all methods": {"on_each_member's_sign": {"agree": 3, "disagree": 0}, "on_each_pair's_order": {"agree": 3, "disagree": 0}}, "PBE0-D3(BJ) against ωB97M-V": {"on_each_member's_sign": {"agree": 3, "disagree": 0}, "on_each_pair's_order": {"agree": 3, "disagree": 0}, "mean_difference": 0.183, "mean_absolute_difference_as_percent_of_the_mean_size": 3.5, "mean_absolute_difference_in_changes_between_members_as_percent_of_their_mean_size": 11.2}, "r²SCAN-D4 against ωB97M-V": {"on_each_member's_sign": {"agree": 3, "disagree": 0}, "on_each_pair's_order": {"agree": 3, "disagree": 0}, "mean_difference": 0.657, "mean_absolute_difference_as_percent_of_the_mean_size": 12.7, "mean_absolute_difference_in_changes_between_members_as_percent_of_their_mean_size": 16.8}, "B2GP-PLYP-D3(BJ) against ωB97M-V": {"on_each_member's_sign": {"agree": 3, "disagree": 0}, "on_each_pair's_order": {"agree": 3, "disagree": 0}, "mean_difference": 0.467, "mean_absolute_difference_as_percent_of_the_mean_size": 9.0, "mean_absolute_difference_in_changes_between_members_as_percent_of_their_mean_size": 13.7}, "CCSD(T) against ωB97M-V": {"on_each_member's_sign": {"agree": 3, "disagree": 0}, "on_each_pair's_order": {"agree": 3, "disagree": 0}, "mean_difference": 0.133, "mean_absolute_difference_as_percent_of_the_mean_size": 2.8, "mean_absolute_difference_in_changes_between_members_as_percent_of_their_mean_size": 15.7}}}]}